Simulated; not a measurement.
{"title": "BCl₃(g) → BCl₂* + Cl*, at neighbouring atoms of two dimers in one row (bare Si and bare Ge) on otherwise H-covered Si(001)-2×1", "sort": "dissociative adsorption", "process": "epitaxy on Si from the vapour, or its doping, pretreatment or contamination", "equation": "BCl₃(g) → BCl₂* + Cl*", "surface": "H-covered Si(001)-2×1: rows of dimers, eight to a cell. Each dangling bond bears H, except at the reacting site. The site is neighbouring atoms of two dimers in one row (Si and Ge), which are bare. What it costs to uncover a site isn't counted. In the equation, * marks a group on the surface.", "molecules": ["boron trichloride"], "series": [{"series": "dissociative adsorption, as the reaction changes (crystal: Si; face: (001)-2×1; cover of the other sites: H; at neighbouring atoms of two dimers in one row (bare Si and bare Ge))", "what_changes": "the reaction", "here": "BCl₃(g) → BCl₂* + Cl*"}, {"series": "dissociative adsorption, as the site changes (reaction: BCl₃(g) → BCl₂* + Cl*; crystal: Si; face: (001)-2×1; cover of the other sites: H; site's atoms: Si and Ge)", "what_changes": "the site", "here": "at neighbouring atoms of two dimers in one row (bare Si and bare Ge)"}, {"series": "dissociative adsorption, as the site's atoms change (reaction: BCl₃(g) → BCl₂* + Cl*; crystal: Si; face: (001)-2×1; cover of the other sites: H; site: neighbouring atoms of two dimers in one row)", "what_changes": "the site's atoms", "here": "at neighbouring atoms of two dimers in one row (bare Si and bare Ge)"}], "method": {"slab": "The slab has 7 atomic layers, and was built at the bulk's r²SCAN+rVV10 lattice constants. Its lowest two layers are held, as is the underside's ending of H. The top's reconstruction and cover were chosen, and weren't tested against others. For this record DFT relaxed all but the 64 held atoms of the slab's 158 (GeSi₁₁₁H₄₆), in a periodic cell of 15.37 by 15.37 Å at 90° (2.36 nm²) that is 27.5 Å high.", "dft": "Plane-wave PAW DFT in our DFT code, with a cutoff of 510 eV (around which the plane waves fade out), the single k-point (0.25, 0.25), Gaussian smearing of 0.02 eV and a dipole correction. Each gas is one molecule in a box, at the same cutoff. Structures were converged on r²SCAN+rVV10's own forces, to 0.03 eV/Å unless a doubt says otherwise, by our optimiser, in which a learned potential only chooses the next point. Each energy is then a single point with a search for lower electronic states, magnetic ones included. The values in HSE06-D3(BJ), rev-vdW-DF2 and RPBE are such single points on r²SCAN+rVV10's structures, and not those methods' own minima or saddles. RPBE has no dispersion term, so can put a state that dispersion binds, as it does a large adsorbed molecule, far too high.", "search": "Paths were searched with the potential PET-MAD (PET-MAD-S 1.6, learned from r²SCAN without spin), with D3(BJ) added. From 2 choices of reacting atoms it relaxed 99 poses with the bonds half made, tried to climb from 6 of them to saddles, and drove the bonds from 10 other starts, and found 10 paths, repeats included. The choices were of these sorts: BCl₂ goes to the Si atom and Cl to the Ge atom; BCl₂ goes to the Ge atom and Cl to the Si atom. DFT puts this surface lowest with opposed spins on its two bare atoms, but the potential knows no spin and searched on the closed shell's structure, so a radical's route could have been missed. One of the lowest paths was then tried in DFT. A lower path, or another reaction altogether, may exist. Any barrier between the gas and the path's start wasn't searched for in DFT.", "zero_point_terms": "They are harmonic, from the vibrations of 13 atoms at and around the reacting bonds, with all the others held. Each is for r²SCAN+rVV10's own states, and needn't suit a method whose value is between others."}, "known_errors": ["This sort of step missed our check against measurements. Against 3 measured activation energies of hydrides' and HCl's sticking on Si(001) and Ge(001), with zero-point terms added and the lowest of our mechanisms for each, r²SCAN+rVV10 was off by 0.33 eV on average (98% of their mean size), and too low in each. On the same structures the error was 0.26 eV (77%) in HSE06-D3(BJ), 0.21 eV (62%) in rev-vdW-DF2, 0.19 eV (57%) in RPBE. An apparent activation energy of sticking is only a rough measure of the saddle's energy from the gas.", "In 94 random steps of this kind, a second search with two to four times the tries found a path more than 0.1 eV lower, or one with no barrier, in 6, where barriers averaged 1.0 eV. Six slower ones hadn't ended, and neither search can find a mechanism that wasn't among its routes.", "On our structures, mostly of non-metals, VASP's single points repeated 133 of r²SCAN+rVV10's barriers to 0.008 eV on average (1% of their mean size), and 159 reaction energies to 0.012 eV (1%). A finer k-mesh moved such values by under 0.01 eV on average (under 1%), and by 0.17 eV at most.", "Energies are electronic ones, extrapolated to no smearing, with no zero-point, thermal or entropy terms and no spin–orbit coupling. They hold for this slab and coverage, and the slab's size wasn't varied for this case."], "reacting_bonds": {"site_and_mechanism": "BCl₂ goes to the Ge atom and Cl to the Si atom", "bonds_to_form": ["B159–Ge15", "Cl160–Si11"], "bonds_to_break": ["B159–Cl160"]}, "outcome": "No barrier was found along this path. DFT followed it downhill to the reacted state. It starts 0.19 eV below the reactants apart, with the gas's nearest atom 3.7 Å from one of the surface's.", "values": [{"quantity": "barrier from the path's start to its end", "definition": "No saddle was found, in r²SCAN+rVV10. The other methods didn't test that.", "eV": {"r²SCAN+rVV10": 0.0}}, {"quantity": "reaction energy", "definition": "The energy of the path's end less that of the reactants apart. It's negative where the step releases energy. The product is the minimum in which this path ends, and may not be the lowest.", "eV": {"r²SCAN+rVV10": -2.29, "HSE06-D3(BJ)": -2.44, "rev-vdW-DF2": -2.22, "RPBE": -1.55}, "agreement": "The slab's 3 methods with dispersion agree on the sign, and span 0.22 eV, or 10% of r²SCAN+rVV10's value. RPBE, without dispersion, has the same sign as r²SCAN+rVV10.", "zero_point_term_to_add_eV": {"r²SCAN+rVV10": 0.03}}], "states": {"about": "All of these are r²SCAN+rVV10's, unless a key names another method. An atom's number is its place in the cell, and a bonded neighbour is any atom within about 1.3 times the sum of the covalent radii, which at a saddle can be a mere contact. Energies count from the surface before the step, with any arriving gas far away. Stiff vibrations are the harmonic ones above 1300 cm⁻¹, of the atoms around the reacting bonds alone. Bader's charges are left out where their basins were doubtful, and on a slab with covalent bonds between like atoms, where their signs can mislead. Löwdin's are on another scale, and are too positive by the electrons that their orbitals miss, as their mean shows. Atoms' moments are Hirshfeld's. A slab's gap and edges are those of the whole thin slab at its k-points, surface states and underside included, so they aren't the material's own. Those points omit Γ, so they can overstate even the slab's gap, and serve only to compare states. Where a molecule has no bound empty level, its LUMO is a state of its box. The dipole is the whole cell's, and is positive where its positive end is on top.", "in_order": [{"state": "the surface before the step", "is": "a minimum", "stiff_vibrations_per_cm": [2157, 2160], "bonded_neighbours_Å": {"Si11": "Si27 2.33, Si23 2.33, Si12 2.40", "Ge15": "Si31 2.39, Si27 2.39, Si16 2.46"}, "loewdin_charges_e": {"Si11": 0.03, "Ge15": -0.05, "mean of all atoms": 0.04}, "moments_muB": {"cell": 0.0, "Si11": 0.56, "Ge15": -0.52}, "gap_eV": {"r²SCAN+rVV10": 1.06, "HSE06-D3(BJ)": 1.41}, "band_edges_from_the_vacuum_eV": {"r²SCAN+rVV10": {"highest_filled": -5.13, "lowest_empty": -4.07}, "HSE06-D3(BJ)": {"highest_filled": -5.3, "lowest_empty": -3.88}}, "dipole_e_Å": 0.19}, {"state": "the arriving gas", "is": "a molecule of BCl₃", "lengths_Å": {"B159–Cl160": 1.74}, "bonded_neighbours_Å": {"B159": "Cl160 1.74, Cl161 1.74, Cl162 1.74", "Cl160": "B159 1.74"}, "loewdin_charges_e": {"B159": 0.2, "Cl160": 0.01, "mean of all atoms": 0.06}, "homo_lumo_gap_eV": {"r²SCAN+rVV10": 5.6, "HSE06-D3(BJ)": 6.52}}, {"state": "the path's start", "is": "no minimum, but the point from which DFT's free relaxation began, as the potential's search placed it", "energy_eV": -0.19, "lengths_Å": {"B159–Ge15": 4.35, "Cl160–Si11": 3.9, "B159–Cl160": 1.74}}, {"state": "the path's end", "is": "a minimum", "energy_eV": -2.29, "lengths_Å": {"B159–Ge15": 2.05, "Cl160–Si11": 2.09, "B159–Cl160": 3.77}, "stiff_vibrations_per_cm": [2163, 2170], "bonded_neighbours_Å": {"Si11": "Cl160 2.09, Si27 2.35, Si23 2.35, Si12 2.41", "Ge15": "B159 2.05, Si27 2.41, Si31 2.41, Si16 2.44", "B159": "Cl161 1.74, Cl162 1.74, Ge15 2.05", "Cl160": "Si11 2.09"}, "loewdin_charges_e": {"Si11": 0.37, "Ge15": 0.02, "B159": 0.03, "Cl160": -0.24, "mean of all atoms": 0.04}, "gap_eV": {"r²SCAN+rVV10": 1.97, "HSE06-D3(BJ)": 2.42}, "dipole_e_Å": 0.01}]}, "structures": {"about": "Positions in Å of the reacting groups and the atoms that hold them, with the vacuum along +z. The slab is periodic in its plane, so two bonded atoms may be printed a cell apart. The minima and saddles are r²SCAN+rVV10's.", "the path's start": "Si11 8.43 7.66 14.92; Si12 10.82 7.68 14.99; Ge15 8.40 11.54 15.04; Si16 10.86 11.54 15.01; Si23 7.79 5.74 13.76; Si27 7.76 9.59 13.80; Si31 7.79 13.47 13.76; B159 8.23 10.68 19.30; Cl160 8.17 9.13 18.52; Cl161 6.75 11.50 19.73; Cl162 9.76 11.42 19.66", "the path's end": "Si11 8.42 7.69 14.95; Si12 10.83 7.69 14.98; Ge15 8.46 11.52 15.06; Si16 10.90 11.53 14.97; Si23 7.79 5.75 13.76; Si27 7.80 9.61 13.75; Si31 7.80 13.46 13.78; B159 7.78 11.50 16.99; Cl160 7.67 7.73 16.90; Cl161 6.07 11.34 17.31; Cl162 8.88 11.68 18.33"}, "run_times": ["relaxations with the learned potential PET-MAD and D3(BJ) (158 atoms): 27 s on 8 vCPUs (Intel Xeon).", "r²SCAN+rVV10 relaxation in our DFT code, with the learned potential PET-MAD choosing the steps, 7 runs (158 to 162 atoms): 55 to 1,065 s each on 16 vCPUs (AMD EPYC, Intel Xeon).", "r²SCAN+rVV10 single point in our DFT code, with a search for lower electronic states, 8 runs (158 to 162 atoms): 135 to 742 s each on 16 vCPUs (AMD EPYC, Intel Xeon).", "search for the step's paths with the learned potential PET-MAD and D3(BJ) (162 atoms): 967 s on 16 vCPUs (AMD EPYC).", "r²SCAN+rVV10 relaxation of a molecule in our DFT code, with the learned potential PET-MAD choosing the steps (4 atoms): 14 s on 8 vCPUs (AMD EPYC).", "r²SCAN+rVV10 single point of a molecule in our DFT code, with a search for lower electronic states (4 atoms): 15 s on 8 vCPUs (AMD EPYC).", "r²SCAN+rVV10 search for saddles and their ends in our DFT code, with the learned potential PET-MAD choosing the steps (162 atoms): 1,753 s on 16 vCPUs (Intel Xeon).", "rev-vdW-DF2 single point of a molecule in our DFT code, with a search for lower electronic states (4 atoms): 17 s on 8 vCPUs (AMD EPYC).", "RPBE single point of a molecule in our DFT code, with a search for lower electronic states (4 atoms): 9 s on 8 vCPUs (AMD EPYC).", "HSE06-D3(BJ) single point of a molecule in our DFT code, with a search for lower electronic states (4 atoms): 21 s on 8 vCPUs (AMD EPYC).", "rev-vdW-DF2 single point in our DFT code, with a search for lower electronic states, 2 runs (158 to 162 atoms): 140 to 228 s each on 16 vCPUs (AMD EPYC, Intel Xeon).", "RPBE single point in our DFT code, with a search for lower electronic states, 2 runs (158 to 162 atoms): 82 to 155 s each on 16 vCPUs (AMD EPYC).", "HSE06-D3(BJ) single point in our DFT code, with a search for lower electronic states, 2 runs (158 to 162 atoms): 840 to 2,383 s each on 16 vCPUs (Intel Xeon).", "r²SCAN+rVV10 force constants by finite differences in our DFT code, 2 runs (158 to 162 atoms): 1,802 to 2,890 s each on 16 vCPUs (AMD EPYC, Intel Xeon).", "r²SCAN+rVV10 force constants by finite differences in our DFT code (4 atoms): 60 s on 8 vCPUs (AMD EPYC)."]}